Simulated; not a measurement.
{"material": "amorphous SiO₂/largely crystalline HfO₂ with an oxide layer of 50% Dy and 50% In, at 3.6×10¹⁴ cations/cm²", "family": "thinner and thicker dipole layers between amorphous silica and largely crystalline hafnia", "design": {"dopant": "Dy", "codopant": "In", "share": 50, "cations": 4}, "added_cations_1e14_per_cm2": {"Dy": 1.81, "In": 1.81}, "method": "Learned potentials made this structure. NEP89 quenched the two films, and PET-MAD relaxed them, and then, with every mass set to 25 u, melted the middle of the stack at 5000 K, held it at 3200 K for 4.5 ps, cooled it to 1400 K in 9 ps and then to 100 K, and relaxed it. r²SCAN in our DFT code at 500 eV (PAW, Γ point, dipole correction) then relaxed it for up to 12 steps, towards 0.12 eV/Å. Atoms tagged 0 stayed where the potentials put them, and those tagged 2 moved as one body. The undoped stacks' and crystalline oxides' values were calculated beforehand in our DFT code, with the same PAW files. A threshold shift is the vacuum step of a blank, which is the same stack with a layer of HfO₂, less this stack's. The learned potential is poor for open 4f shells, so it melted Y in place of Dy, and only the DFT relaxation tells the two apart. There Dy is trivalent, with its 4f electrons held in the core, so their levels are left out of the gap. The blank's layer has as many cations as this one. What HSE06 adds to the blank is taken from a blank with eight. No cell was tested for whether bonds still join the silica to the hafnia.", "check_against_measurements": "At this dose the method failed its check. With La, Al and Y, mean shifts from the blank were 0.165 V off, where predicting no shift gives 0.166, though the three came out in the measured order. From the stack with no layer, which wasn't the check's zero, they were 0.05 V off. The measured values were interpolated or scaled from other doses, and the other elements and quantities are unchecked at this one. Measured with Dy alone, in other stacks: about −0.25 V from a 1 nm cap, of which an unknown share reached the interface (Van Elshocht et al., Journal of Vacuum Science and Technology B 27, 209, 2009). No measured shift was compared for In.", "limits": "There is no silicon channel, gate metal or fixed charge, and the layer was put at the interface by hand. The potentials have no explicit long-range electrostatics. PET-MAD's energies favour large dipoles more than r²SCAN's do, so it probably exaggerates differences between layers. The slab's free faces can set its gap. The melt's height is fixed by an assumed volume for each oxide, which the added thickness mostly repeats.", "note": "This is one small glass. Its step scatters from glass to glass by 0.6 to 1.2 V, depending on the layer, so only the mean of many is a prediction. A state's shares are as our DFT code divides it among the atoms, and another division would give other shares.", "caution": "Some of these results are doubtful; see the notes after them.", "zero_of_the_shifts": "The blank only adds HfO₂ to HfO₂, which should shift nothing, yet its vacuum step lies 0.21 ± 0.05 V from that of the stack with no layer, for an unknown cause. So the zero of these shifts is unsure by about that much, and those from the blank were mostly more negative than the measured ones. This layer's mean shift is negative from the blank and positive from the stack with no layer, so the calculation doesn't show which way it moves a threshold.", "threshold_shift_of_all_cells_V": {"mean": -0.118, "standard_error": 0.064, "cells": 128, "mean_from_the_stack_with_no_layer": 0.095}, "r2SCAN": {"vacuum_step_hafnia_less_silica_eV": -1.039, "slab_gap_eV": 3.857, "highest_filled_state_shares": {"Si": 0.0, "O": 0.95, "Hf": 0.04, "In": 0.01, "Dy": 0.0}, "lowest_empty_state_shares": {"Si": 0.05, "O": 0.54, "Hf": 0.12, "In": 0.28, "Dy": 0.01}, "threshold_shift_V": -0.654, "largest_force_left_eV_per_angstrom": 0.093, "dopants": {"Dy": {"effective_coordination_number": 4.9, "oxygen_bond_angstrom": 2.265, "share_of_its_oxygens_on_Si": 0.5, "share_of_its_oxygens_on_Hf": 0.7}, "In": {"effective_coordination_number": 5.05, "oxygen_bond_angstrom": 2.149, "share_of_its_oxygens_on_Si": 0.5, "share_of_its_oxygens_on_Hf": 0.7}}, "Si_O_Si_bridges": 42, "oxygens_on_one_Si": 12, "O_O_bonds": 0}, "structure_from_the_learned_potentials": {"cell_angstrom": [10.5, 10.5, 28.0], "elements": "Si Si O O O Si O Si Si O O Si O O Si O O O O O O Si O O Si Si Si Si O O O Si O O O O Si O Si O O O O O Si O O O Si O O Si O Si O O Si O O O Si O Si O O O O O Si O Si O Hf O Hf O O O O O O O O O Hf Hf Hf Hf O O O O O O O Hf Hf Hf O O O O O Hf Hf O O O O Hf O Hf O O O Hf O Hf Hf O Hf O O Hf O O O O Hf Hf Hf O Hf O O O O O Hf O Hf O O O O O In Dy Dy In O O O O", "tags": "1101001110111000010010110100001001100010000000110111110001011111001110111111111111212121212221121122212222212222121221221212122121211121211112221111111111", "positions_angstrom": [[9.261, 6.435, 12.001], [5.748, 7.547, 9.744], [6.332, 1.3, 5.439], [4.464, 4.357, 13.052], [5.314, 8.679, 8.646], [4.929, 1.329, 6.293], [4.426, 1.885, 12.114], [7.841, 4.032, 10.86], [2.739, 9.419, 13.604], [9.841, 3.925, 7.166], [6.337, 3.534, 11.246], [9.68, 2.059, 12.64], [1.498, 3.532, 11.764], [1.359, 10.039, 5.686], [8.41, 9.022, 7.633], [3.289, 8.158, 5.866], [5.456, 6.79, 6.662], [0.112, 5.729, 11.519], [3.045, 9.826, 7.878], [9.927, 9.384, 7.204], [4.54, 6.62, 10.282], [8.284, 3.799, 7.628], [2.484, 1.586, 10.343], [3.249, 0.037, 14.666], [10.483, 0.13, 6.331], [7.786, 10.258, 13.191], [7.74, 1.018, 6.213], [6.879, 6.454, 7.357], [4.402, 2.863, 6.373], [0.426, 1.409, 7.201], [0.074, 1.407, 11.424], [3.821, 6.833, 6.645], [3.861, 0.31, 5.602], [6.241, 10.174, 13.536], [8.019, 5.548, 11.439], [8.003, 7.577, 7.028], [0.567, 2.962, 7.592], [3.082, 6.84, 8.123], [1.113, 2.368, 10.622], [7.867, 2.301, 7.2], [8.279, 9.181, 9.225], [9.19, 0.723, 5.46], [6.716, 6.516, 8.976], [3.444, 5.372, 6.018], [4.472, 10.071, 8.652], [1.948, 3.514, 7.018], [0.126, 2.339, 13.912], [4.443, 10.474, 10.206], [2.856, 9.693, 6.248], [8.202, 5.344, 15.622], [8.875, 3.194, 11.8], [3.489, 5.821, 9.318], [6.549, 8.18, 10.977], [6.416, 2.401, 15.355], [8.104, 3.951, 9.219], [0.556, 2.949, 9.21], [3.469, 4.04, 6.968], [4.043, 8.374, 13.702], [7.447, 10.14, 6.995], [8.586, 1.159, 13.491], [5.4, 3.142, 12.533], [2.755, 10.207, 12.164], [1.584, 5.169, 11.744], [2.153, 5.66, 13.212], [3.98, 4.497, 8.473], [5.157, 0.792, 7.826], [2.341, 5.501, 10.37], [8.05, 10.173, 11.602], [3.554, 0.794, 11.277], [7.414, 4.981, 6.932], [8.031, 8.83, 10.75], [9.187, 7.852, 11.248], [8.223, 5.882, 18.768], [0.432, 10.19, 17.474], [7.211, 9.049, 18.002], [3.027, 3.246, 16.254], [9.835, 7.879, 16.185], [9.375, 6.708, 13.589], [8.644, 9.29, 14.168], [5.692, 1.066, 15.867], [7.532, 4.291, 17.852], [6.833, 8.923, 16.047], [2.248, 9.601, 22.552], [4.186, 9.038, 16.918], [2.246, 2.917, 21.027], [7.434, 1.904, 18.316], [5.745, 8.166, 21.033], [8.125, 7.456, 15.091], [3.996, 6.763, 20.547], [5.637, 2.748, 18.876], [9.247, 9.597, 22.557], [7.495, 9.285, 20.74], [2.245, 1.541, 22.499], [9.069, 8.084, 18.864], [5.505, 8.237, 18.945], [3.998, 0.252, 22.124], [3.65, 7.156, 17.577], [9.483, 4.134, 16.59], [2.246, 6.792, 22.502], [0.496, 9.284, 20.737], [0.499, 6.764, 20.546], [7.211, 6.918, 17.42], [0.496, 4.035, 20.734], [5.746, 2.918, 21.027], [7.497, 0.25, 22.125], [2.244, 4.35, 22.554], [7.494, 6.765, 20.546], [2.401, 8.395, 18.882], [3.995, 1.514, 20.543], [7.496, 5.501, 22.126], [0.498, 1.513, 20.541], [9.246, 2.917, 21.027], [8.343, 0.216, 17.552], [5.747, 4.346, 22.556], [6.4, 6.563, 14.47], [3.996, 5.501, 22.128], [7.497, 1.513, 20.542], [5.087, 9.81, 15.146], [0.497, 5.5, 22.125], [9.246, 6.788, 22.5], [0.898, 1.579, 18.338], [3.996, 4.035, 20.739], [9.95, 5.454, 18.02], [9.246, 8.167, 21.031], [1.808, 7.134, 16.767], [3.999, 9.287, 20.736], [9.246, 1.537, 22.496], [5.615, 3.604, 16.077], [2.247, 8.168, 21.03], [4.13, 10.067, 18.69], [0.497, 0.252, 22.123], [4.576, 5.344, 18.006], [3.91, 3.445, 17.948], [0.453, 4.884, 15.389], [5.746, 9.595, 22.561], [4.314, 6.383, 15.815], [9.247, 4.348, 22.554], [6.035, 0.196, 18.542], [6.164, 5.47, 16.32], [9.292, 2.557, 18.873], [0.449, 8.259, 17.878], [5.747, 1.535, 22.494], [7.497, 4.035, 20.737], [5.743, 6.786, 22.502], [7.947, 2.364, 16.054], [2.146, 3.143, 18.922], [0.809, 6.884, 14.814], [1.878, 3.493, 14.548], [9.567, 0.576, 15.7], [4.405, 6.333, 13.701], [2.778, 0.834, 18.145], [6.377, 2.668, 13.76], [1.368, 8.656, 13.915], [0.182, 2.321, 16.617]]}, "structure_after_r2SCAN": {"cell_angstrom": [10.5, 10.5, 28.0], "elements": "Si Si O O O Si O Si Si O O Si O O Si O O O O O O Si O O Si Si Si Si O O O Si O O O O Si O Si O O O O O Si O O O Si O O Si O Si O O Si O O O Si O Si O O O O O Si O Si O Hf O Hf O O O O O O O O O Hf Hf Hf Hf O O O O O O O Hf Hf Hf O O O O O Hf Hf O O O O Hf O Hf O O O Hf O Hf Hf O Hf O O Hf O O O O Hf Hf Hf O Hf O O O O O Hf O Hf O O O O O In Dy Dy In O O O O", "tags": "1101001110111000010010110100001001100010000000110111110001011111001110111111111111212121212221121122212222212222121221221212122121211121211112221111111111", "positions_angstrom": [[9.173, 6.377, 11.93], [5.731, 7.534, 9.742], [6.332, 1.3, 5.439], [4.344, 4.395, 12.837], [5.314, 8.679, 8.646], [4.929, 1.329, 6.293], [4.29, 1.882, 12.061], [7.739, 4.011, 10.82], [2.574, 9.397, 13.46], [9.841, 3.925, 7.166], [6.223, 3.492, 11.095], [9.548, 2.0, 12.554], [1.446, 3.488, 11.736], [1.359, 10.039, 5.686], [8.41, 9.022, 7.633], [3.289, 8.158, 5.866], [5.456, 6.79, 6.662], [-0.009, 5.615, 11.425], [3.045, 9.826, 7.878], [9.927, 9.384, 7.204], [4.516, 6.606, 10.281], [8.284, 3.799, 7.628], [2.418, 1.554, 10.255], [3.062, 0.019, 14.523], [10.483, 0.13, 6.331], [7.627, 10.248, 13.072], [7.74, 1.018, 6.213], [6.879, 6.454, 7.357], [4.402, 2.863, 6.373], [0.426, 1.409, 7.201], [-0.026, 1.374, 11.348], [3.821, 6.833, 6.645], [3.861, 0.31, 5.602], [6.072, 10.188, 13.344], [7.897, 5.516, 11.418], [8.003, 7.577, 7.028], [0.567, 2.962, 7.592], [3.082, 6.84, 8.123], [1.059, 2.322, 10.6], [7.867, 2.301, 7.2], [8.279, 9.181, 9.225], [9.19, 0.723, 5.46], [6.716, 6.516, 8.976], [3.444, 5.372, 6.018], [4.472, 10.071, 8.652], [1.948, 3.514, 7.018], [0.0, 2.232, 13.827], [4.423, 10.467, 10.2], [2.856, 9.693, 6.248], [8.007, 5.313, 15.45], [8.757, 3.159, 11.756], [3.465, 5.812, 9.313], [6.536, 8.148, 10.981], [6.268, 2.416, 15.177], [8.104, 3.951, 9.219], [0.556, 2.949, 9.21], [3.469, 4.04, 6.968], [3.901, 8.388, 13.515], [7.447, 10.14, 6.995], [8.422, 1.142, 13.408], [5.268, 3.156, 12.385], [2.595, 10.194, 12.031], [1.487, 5.13, 11.663], [2.026, 5.654, 13.119], [3.98, 4.497, 8.473], [5.157, 0.792, 7.826], [2.274, 5.493, 10.316], [8.002, 10.18, 11.51], [3.466, 0.772, 11.214], [7.414, 4.981, 6.932], [8.014, 8.798, 10.727], [9.163, 7.802, 11.187], [8.01, 5.9, 18.579], [0.251, 10.209, 17.321], [7.018, 9.086, 17.813], [2.874, 3.252, 16.047], [9.675, 7.895, 16.041], [9.262, 6.665, 13.509], [8.46, 9.247, 14.024], [5.539, 1.075, 15.657], [7.309, 4.32, 17.679], [6.649, 8.957, 15.868], [2.035, 9.676, 22.33], [3.994, 9.066, 16.714], [2.033, 2.992, 20.805], [7.227, 1.933, 18.118], [5.533, 8.241, 20.81], [7.956, 7.44, 14.969], [3.783, 6.838, 20.324], [5.437, 2.782, 18.674], [9.035, 9.672, 22.335], [7.283, 9.36, 20.518], [2.033, 1.616, 22.277], [8.867, 8.14, 18.67], [5.3, 8.258, 18.722], [3.785, 0.327, 21.902], [3.486, 7.179, 17.408], [9.286, 4.129, 16.433], [2.034, 6.866, 22.28], [0.284, 9.359, 20.515], [0.286, 6.838, 20.324], [7.052, 6.945, 17.197], [0.283, 4.109, 20.512], [5.534, 2.993, 20.805], [7.285, 0.325, 21.903], [2.031, 4.424, 22.331], [7.282, 6.84, 20.324], [2.223, 8.487, 18.678], [3.782, 1.588, 20.321], [7.284, 5.576, 21.904], [0.286, 1.588, 20.319], [9.034, 2.992, 20.804], [8.153, 0.244, 17.388], [5.535, 4.421, 22.334], [6.233, 6.577, 14.314], [3.783, 5.576, 21.906], [7.285, 1.588, 20.32], [4.918, 9.818, 14.959], [0.284, 5.575, 21.903], [9.034, 6.863, 22.278], [0.706, 1.608, 18.147], [3.784, 4.11, 20.517], [9.732, 5.491, 17.835], [9.034, 8.242, 20.809], [1.623, 7.109, 16.649], [3.787, 9.362, 20.514], [9.034, 1.612, 22.273], [5.443, 3.602, 15.894], [2.035, 8.242, 20.808], [3.913, 10.116, 18.458], [0.285, 0.327, 21.901], [4.379, 5.337, 17.802], [3.702, 3.426, 17.753], [0.266, 4.849, 15.235], [5.533, 9.67, 22.339], [4.132, 6.438, 15.637], [9.034, 4.422, 22.332], [5.825, 0.223, 18.337], [5.96, 5.471, 16.151], [9.092, 2.624, 18.646], [0.26, 8.27, 17.722], [5.535, 1.61, 22.272], [7.284, 4.11, 20.515], [5.531, 6.861, 22.28], [7.783, 2.383, 15.889], [1.918, 3.204, 18.709], [0.664, 6.858, 14.706], [1.693, 3.489, 14.377], [9.403, 0.575, 15.567], [4.262, 6.351, 13.521], [2.625, 0.939, 17.897], [6.268, 2.714, 13.595], [1.222, 8.605, 13.762], [0.0, 2.326, 16.447]]}, "notes_on_the_results": {"known_limit": "Where our DFT code holds a lanthanide's 4f shell in the core, it uses pslibrary's PAW files with an added f projector. That projector was set by agreement with VASP, so a repeat in VASP isn't wholly independent. "}, "run_times": ["melt and quench of 2 cells with the learned potential PET-MAD, 64 runs (154 atoms): 1,740 to 5,097 s each on 4 vCPUs (AMD EPYC, Intel Xeon).", "r²SCAN relaxation in our DFT code, 128 runs (154 atoms): 79 to 1,364 s each on 16 vCPUs (AMD EPYC, Intel Xeon).", "HSE06 single point in our DFT code, 4 runs (154 atoms): 399 to 471 s each on 16 vCPUs (AMD EPYC)."]}